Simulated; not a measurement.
{"formula": "Mg2Rh5ZnP2", "space_group": "P4/mbm", "property": "electric field gradients and quadrupole couplings", "method": {"name": "r²SCAN", "program": "dft", "known_error": "In our tests on 74 crystals, 83 quadrupole couplings of various elements lay typically 10% from the measured ones, and within 25% four times in five, though small ones can be far off."}, "notes": ["The gradients are for atoms at rest. Vzz is the tensor's principal value of largest size. A coupling is the size of eQVzz/h, for the isotope's tabulated quadrupole moment Q (Stone, IAEA, INDC(NDS)-0833, 2021). A site's number counts its element's sites in the structure's order."], "caution": "Some of these results are doubtful; see the notes after them.", "values": {"sites": {"Mg": {"Vzz_1e21_V_per_m2": 0.71, "asymmetry": 0.38, "isotope": "25Mg", "quadrupole_coupling_size_MHz": 3.41, "highest_NQR_line_MHz": 0.996}, "Rh1": {"Vzz_1e21_V_per_m2": 3.2, "asymmetry": 0.09}, "Rh2": {"Vzz_1e21_V_per_m2": 6.16, "asymmetry": 0.6}, "Zn": {"Vzz_1e21_V_per_m2": 0.94, "asymmetry": 0.0, "Vzz_axis": "along c", "isotope": "67Zn", "quadrupole_coupling_size_MHz": 2.76, "highest_NQR_line_MHz": 0.828}, "P": {"Vzz_1e21_V_per_m2": -2.8, "asymmetry": 0.45}}}, "structure": {"cell": {"a": 9.349, "c": 3.274}, "sites": [["Mg", "4g", 0.1714, 0.6714, 0], ["Rh", "2c", 0, 0.5, 0.5], ["Rh", "8j", 0.0734, 0.2094, 0.5], ["Zn", "2a", 0, 0, 0], ["P", "4g", 0.3695, 0.8695, 0]], "relaxed_in": "r²SCAN", "starting_structure": "a calculated one from the Alexandria database"}, "ground_state": {"method": "r²SCAN", "program": "dft", "energy_above_hull_meV_per_atom": 0, "magnetic_order": "none"}, "notes_on_the_results": {"notes": ["At Mg, Rh1, Rh2 and P, a coarser mesh of k-points may change the gradient by up to a quarter, or by 0.04 × 10²¹ V/m² where it is small."]}, "run_times": {"this_property": ["r²SCAN single point with electric field gradients, 2 runs (20 atoms): 22 s (640 k-points) and 42 s (324 k-points) on 16 vCPUs (Intel Xeon)."]}}